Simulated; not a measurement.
{"formula": "CePdGa5", "space_group": "P4/mmm", "property": "Bader charges", "method": {"name": "r²SCAN, with Bader's analysis of the density", "program": "our DFT code", "known_error": "In our tests on over 100 crystals, our DFT code's and VASP's mean charges of an element differed by 0.01 e in the median, and by about 0.3 e at most, in perchlorates, where our DFT code's match a calculation with all the electrons."}, "notes": ["Sites are numbered by element in the order of the structure's list, and are given only where an element's atoms differ by 0.05 e or more.", "A Bader charge is not an oxidation state: in a salt it's usually smaller, and in an alloy it also counts how the atoms share the space.", "Our own script averages the atoms' charges, and gives any maximum of the density on a bond between two like atoms of a non-metal or metalloid to those atoms.", "Electrons between the atoms, as in an electride, count as an atom's unless the density has a maximum there.", "The remaining notes are on the crystal's structure and ground state.", "r²SCAN leaves the 4f electron of trivalent Ce at the Fermi level, which can make an insulator a metal. A partly filled 4f shell has several states in r²SCAN, and a calculation can end in one that is up to 0.1 eV per atom above the lowest."], "caution": "The crystal's structure or ground state is in some doubt; see the notes after the results.", "values": {"mean_charges_e": {"Ce": 1.24, "Pd": -0.96, "Ga": -0.06}, "charges_of_unlike_sites_e": {"Ga1": -0.36, "Ga2": 0.02}, "mean_basin_volumes_Å3": {"Ce": 19.7, "Pd": 19.9, "Ga": 18.6}}, "structure": {"cell": {"a": 4.388, "c": 6.886}, "sites": [["Ce", "1a", 0, 0, 0], ["Pd", "1b", 0, 0, 0.5], ["Ga", "1c", 0.5, 0.5, 0], ["Ga", "4i", 0, 0.5, 0.3016]], "relaxed_in": "r²SCAN", "starting_structure": "a calculated one from the Alexandria database"}, "ground_state": {"method": "r²SCAN", "program": "our DFT code", "energy_above_hull_meV_per_atom": 55, "magnetic_order": "antiferromagnetic"}, "notes_on_the_results": {"notes": ["The remaining notes are on the crystal's structure and ground state.", "Only some starts reach its moments, and DFT often gives such a metal moments that the real one lacks, so this one's may not be real."]}, "run_times": {"this_property": ["Our DFT code, r²SCAN single point with Bader charges (14 atoms, 392 k-points, spin-polarised): 37 s on 16 vCPUs (AMD EPYC)."]}}